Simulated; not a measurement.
{"formula": "Li3Zn(CO3)(PO4)", "space_group": "P2_1", "property": "effective masses", "method": {"name": "r²SCAN without spin–orbit coupling or phonons, as the bare bands' conductivity masses, averaged over each edge's carriers at 300 K", "program": "The DFT code and BoltzTraP2 26.3.1", "known_error": "In our tests against HSE06 with spin–orbit coupling, r²SCAN's mean masses were 8% off for the electrons of 12 semiconductors and 13% off for the holes of nine, which were mostly too light."}, "notes": ["A carrier's mass is the harmonic mean over directions.", "The distance to the next band is the least at one k-point, among the states within 0.1 eV of the edge.", "Coordinates of k are in the reciprocal axes of the conventional cell.", "The remaining notes are on the crystal's structure and ground state.", "The gap in r²SCAN is typically 20 to 30% too narrow, by our tests."], "caution": "The crystal's structure or ground state is in some doubt; see the notes after the results.", "values": {"electron_mass_mₑ": 0.64, "electron_masses_by_direction_mₑ": {"along b": 0.61, "at 27° from [101]": 0.64, "along [10−1]": 0.69}, "electron_density_of_states_mass_mₑ": 0.64, "effective_density_of_conduction_states_at_300_K_per_cm3": 1.3e+19, "conduction_bottom_at": "Γ", "distance_to_the_next_conduction_band_eV": 0.74, "hole_mass_mₑ": 2.2, "hole_masses_by_direction_mₑ": {"along b": 0.87, "at 2° from a": 6.6, "at 2° from the normal to the ab plane": 12}, "hole_density_of_states_mass_mₑ": 5.7, "effective_density_of_valence_states_at_300_K_per_cm3": 3.4e+20, "valence_top_at": "near k = (0, 0.47, 0.5)", "distance_to_the_next_valence_band_eV": 0.0}, "structure": {"cell": {"a": 4.987, "b": 6.393, "c": 8.31, "beta": 91.27}, "sites": [["Li", "2a", 0.0392, 0, 0.0027], ["Li", "2a", 0.4165, 0.7045, 0.8171], ["Li", "2a", 0.4469, 0.8778, 0.4707], ["Zn", "2a", 0.0441, 0.2263, 0.7169], ["C", "2a", 0.4674, 0.7174, 0.1249], ["P", "2a", 0.0399, 0.2281, 0.3362], ["O", "2a", 0.0476, 0.9178, 0.7667], ["O", "2a", 0.0756, 0.5412, 0.7617], ["O", "2a", 0.1037, 0.7441, 0.5013], ["O", "2a", 0.2147, 0.7332, 0.088], ["O", "2a", 0.3435, 0.2077, 0.3658], ["O", "2a", 0.3646, 0.1916, 0.9872], ["O", "2a", 0.4552, 0.2295, 0.7268]], "relaxed_in": "r²SCAN", "starting_structure": "a calculated one from the Materials Project"}, "ground_state": {"method": "r²SCAN", "program": "dft", "energy_above_hull_meV_per_atom": 38, "magnetic_order": "none"}, "notes_on_the_results": {"notes": ["The remaining notes are on the crystal's structure and ground state.", "Learned potentials relaxed some other structures of this formula and put them higher, and DFT didn't calculate them, so one may still be lower."]}, "run_times": {"this_property": ["r²SCAN single point with band energies, 6 runs (26 atoms, 36 k-points): from 20 s (bands at 286 k-points) to 56 s (bands at 194 k-points) on 16 vCPUs, summing to 3.2 min.", "r²SCAN single point with band energies (26 atoms, 36 k-points, bands at 1 k-point): 17 s on 4 vCPUs (Intel Xeon).", "BoltzTraP2, band interpolation and Boltzmann transport (26 atoms, 5 bands, 756 irreducible k-points): 25 s on 4 vCPUs (AMD EPYC).", "Together these used 54 vCPU-minutes."]}}